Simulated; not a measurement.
{"series": "Rh adatoms on metals' fcc (110) faces", "what_changes": "the substrate's metal", "about": "These values are gathered from the members' own records, and the series may have further members that aren't given here. A pair of members is compared in the methods that have both. The methods disagree on it if two put it in opposite orders, each by more than any stated margin, and it's otherwise too close to tell if one is within that margin. Signs are counted likewise. A percentage is null where the mean size is within the margin. Agreement between methods doesn't show that they're right.", "quantities": [{"quantity": "barrier for hopping, in the easiest direction, in eV", "methods_and_checks": ["Plane-wave PAW in the DFT code. Sites and paths were searched on a learned potential that was corrected to each member's first method, and were converged in every semilocal one, while any hybrid's values are single points. A barrier for hopping is the highest saddle on the lowest route that was found from the adatom's lowest site to a copy of it, less that site's energy. On flat faces, mostly of metals, r²SCAN+rVV10's barriers have a median error of 26% against 87 measurements, which misses our mark of 20%."], "members": [{"member": "Al(110)", "note": "Its own record lists a doubt, and the adatom is only metastable on the surface. A rearranged structure has an adsorption energy of -7.58 eV in r²SCAN+rVV10.", "r²SCAN+rVV10": 0.75, "PBEsol": 0.742, "RPBE": 0.687}, {"member": "Cu(110)", "r²SCAN+rVV10": 0.428, "PBEsol": 0.439, "RPBE": 0.38}, {"member": "Rh(110)", "note": "Its own record lists a doubt.", "PBEsol": 0.578, "r²SCAN+rVV10": 0.591, "RPBE": 0.49}, {"member": "Ag(110)", "note": "Its own record lists a doubt, and the adatom is only metastable on the surface. A rearranged structure has an adsorption energy of -4.20 eV in r²SCAN+rVV10.", "r²SCAN+rVV10": 0.449, "PBEsol": 0.482, "RPBE": 0.393}, {"member": "Ir(110)", "note": "Its own record lists a doubt.", "PBEsol": 0.809, "r²SCAN+rVV10": 0.771, "RPBE": 0.689}], "agreement": {"margin": 0.02, "all methods": {"on_each_member's_sign": {"agree": 5, "disagree": 0}, "on_each_pair's_order": {"agree": 8, "disagree": 0, "too_close_to_tell": 2}}, "PBEsol against r²SCAN+rVV10": {"on_each_member's_sign": {"agree": 5, "disagree": 0}, "on_each_pair's_order": {"agree": 10, "disagree": 0}, "mean_difference": 0.0122, "mean_absolute_difference_as_percent_of_the_mean_size": 3.4, "mean_absolute_difference_in_changes_between_members_as_percent_of_their_mean_size": 14.5}, "RPBE against r²SCAN+rVV10": {"on_each_member's_sign": {"agree": 5, "disagree": 0}, "on_each_pair's_order": {"agree": 8, "disagree": 0, "too_close_to_tell": 2}, "mean_difference": -0.07, "mean_absolute_difference_as_percent_of_the_mean_size": 11.7, "mean_absolute_difference_in_changes_between_members_as_percent_of_their_mean_size": 13.4}}}, {"quantity": "barrier for hopping, in any other direction, in eV", "methods_and_checks": ["Plane-wave PAW in the DFT code. Sites and paths were searched on a learned potential that was corrected to each member's first method, and were converged in every semilocal one, while any hybrid's values are single points. A barrier for hopping is the highest saddle on the lowest route that was found from the adatom's lowest site to a copy of it, less that site's energy. On flat faces, mostly of metals, r²SCAN+rVV10's barriers have a median error of 26% against 87 measurements, which misses our mark of 20%."], "members": [{"member": "Al(110)", "note": "Its own record lists a doubt, and the adatom is only metastable on the surface. A rearranged structure has an adsorption energy of -7.58 eV in r²SCAN+rVV10.", "r²SCAN+rVV10": 1.834, "PBEsol": 1.774, "RPBE": 1.426}, {"member": "Cu(110)", "r²SCAN+rVV10": 2.048, "PBEsol": 2.184, "RPBE": 1.812}, {"member": "Rh(110)", "note": "Its own record lists a doubt.", "PBEsol": 1.647, "r²SCAN+rVV10": 1.592, "RPBE": 1.307}, {"member": "Ag(110)", "note": "Its own record lists a doubt, and the adatom is only metastable on the surface. A rearranged structure has an adsorption energy of -4.20 eV in r²SCAN+rVV10.", "r²SCAN+rVV10": 1.702, "PBEsol": 2.001, "RPBE": 1.47}, {"member": "Ir(110)", "note": "Its own record lists a doubt.", "PBEsol": 1.605, "r²SCAN+rVV10": 1.525, "RPBE": 1.271}], "agreement": {"margin": 0.02, "all methods": {"on_each_member's_sign": {"agree": 5, "disagree": 0}, "on_each_pair's_order": {"agree": 9, "disagree": 1}}, "PBEsol against r²SCAN+rVV10": {"on_each_member's_sign": {"agree": 5, "disagree": 0}, "on_each_pair's_order": {"agree": 9, "disagree": 1}, "mean_difference": 0.102, "mean_absolute_difference_as_percent_of_the_mean_size": 7.2, "mean_absolute_difference_in_changes_between_members_as_percent_of_their_mean_size": 62.0}, "RPBE against r²SCAN+rVV10": {"on_each_member's_sign": {"agree": 5, "disagree": 0}, "on_each_pair's_order": {"agree": 9, "disagree": 1}, "mean_difference": -0.283, "mean_absolute_difference_as_percent_of_the_mean_size": 16.3, "mean_absolute_difference_in_changes_between_members_as_percent_of_their_mean_size": 31.1}}}, {"quantity": "barrier for exchange with a surface atom, in eV", "methods_and_checks": ["Plane-wave PAW in the DFT code. Sites and paths were searched on a learned potential that was corrected to each member's first method, and were converged in every semilocal one, while any hybrid's values are single points. In an exchange the adatom takes a surface atom's place, and that atom becomes the adatom. On flat faces, mostly of metals, r²SCAN+rVV10's barriers have a median error of 26% against 87 measurements, which misses our mark of 20%."], "members": [{"member": "Al(110)", "note": "Its own record lists a doubt, and the adatom is only metastable on the surface. A rearranged structure has an adsorption energy of -7.58 eV in r²SCAN+rVV10.", "r²SCAN+rVV10": 0.471, "PBEsol": 0.421, "RPBE": 0.423}, {"member": "Cu(110)", "r²SCAN+rVV10": 0.363, "PBEsol": 0.364, "RPBE": 0.322}, {"member": "Rh(110)", "note": "Its own record lists a doubt.", "PBEsol": 0.877, "r²SCAN+rVV10": 0.796, "RPBE": 0.774}, {"member": "Ag(110)", "note": "Its own record lists a doubt, and the adatom is only metastable on the surface. A rearranged structure has an adsorption energy of -4.20 eV in r²SCAN+rVV10.", "r²SCAN+rVV10": 0.297, "PBEsol": 0.332, "RPBE": 0.241}, {"member": "Ir(110)", "note": "Its own record lists a doubt.", "PBEsol": 1.31, "r²SCAN+rVV10": 1.248, "RPBE": 1.164}], "agreement": {"margin": 0.02, "all methods": {"on_each_member's_sign": {"agree": 5, "disagree": 0}, "on_each_pair's_order": {"agree": 10, "disagree": 0}}, "PBEsol against r²SCAN+rVV10": {"on_each_member's_sign": {"agree": 5, "disagree": 0}, "on_each_pair's_order": {"agree": 10, "disagree": 0}, "mean_difference": 0.0258, "mean_absolute_difference_as_percent_of_the_mean_size": 7.2, "mean_absolute_difference_in_changes_between_members_as_percent_of_their_mean_size": 13.8}, "RPBE against r²SCAN+rVV10": {"on_each_member's_sign": {"agree": 5, "disagree": 0}, "on_each_pair's_order": {"agree": 10, "disagree": 0}, "mean_difference": -0.0502, "mean_absolute_difference_as_percent_of_the_mean_size": 7.9, "mean_absolute_difference_in_changes_between_members_as_percent_of_their_mean_size": 6.0}}}, {"quantity": "adsorption energy, in eV", "methods_and_checks": ["Plane-wave PAW in the DFT code. Sites and paths were searched on a learned potential that was corrected to each member's first method, and were converged in every semilocal one, while any hybrid's values are single points. An adsorption energy is from the clean slab and the free atom, and is negative where the atom binds. Against 26 measured adsorption energies of metal atoms, nearly all on metals, r²SCAN+rVV10's median error is 26% (0.53 eV; always guessing the measured median gives 15%), and it binds too strongly in 21. That misses our mark of 10%."], "members": [{"member": "Al(110)", "note": "Its own record lists a doubt, and the adatom is only metastable on the surface. A rearranged structure has an adsorption energy of -7.58 eV in r²SCAN+rVV10.", "r²SCAN+rVV10": -6.96, "PBEsol": -7.849, "RPBE": -6.365}, {"member": "Cu(110)", "r²SCAN+rVV10": -4.606, "PBEsol": -5.39, "RPBE": -3.989}, {"member": "Rh(110)", "note": "Its own record lists a doubt.", "PBEsol": -6.024, "r²SCAN+rVV10": -5.165, "RPBE": -4.484}, {"member": "Ag(110)", "note": "Its own record lists a doubt, and the adatom is only metastable on the surface. A rearranged structure has an adsorption energy of -4.20 eV in r²SCAN+rVV10.", "r²SCAN+rVV10": -3.734, "PBEsol": -4.536, "RPBE": -3.098}, {"member": "Ir(110)", "note": "Its own record lists a doubt.", "PBEsol": -6.542, "r²SCAN+rVV10": -5.698, "RPBE": -5.002}], "agreement": {"margin": 0.02, "all methods": {"on_each_member's_sign": {"agree": 5, "disagree": 0}, "on_each_pair's_order": {"agree": 10, "disagree": 0}}, "PBEsol against r²SCAN+rVV10": {"on_each_member's_sign": {"agree": 5, "disagree": 0}, "on_each_pair's_order": {"agree": 10, "disagree": 0}, "mean_difference": -0.836, "mean_absolute_difference_as_percent_of_the_mean_size": 16.0, "mean_absolute_difference_in_changes_between_members_as_percent_of_their_mean_size": 3.5}, "RPBE against r²SCAN+rVV10": {"on_each_member's_sign": {"agree": 5, "disagree": 0}, "on_each_pair's_order": {"agree": 10, "disagree": 0}, "mean_difference": 0.645, "mean_absolute_difference_as_percent_of_the_mean_size": 12.3, "mean_absolute_difference_in_changes_between_members_as_percent_of_their_mean_size": 3.5}}}]}